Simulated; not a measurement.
{"formula": "Ni8In", "space_group": "I4/mmm", "property": "magnetic moments under pressure", "method": {"name": "r²SCAN, from cells of slightly less and more volume with the shape and atoms relaxed, at 0 K", "program": "dft", "known_error": "In our tests of r²SCAN on three strongly magnetic metals, the net moment's fall with pressure was within 12% of the measured one in two of them, but three times too small in YFe₂, and in 29 crystals whose d ln m/d ln V was 1 or more, another meta-GGA found no magnetic order in half, and typically differed by a factor of two in the rest."}, "notes": ["The remaining notes are on the crystal's structure and ground state.", "r²SCAN can give a metal moments that are too large, or that the real one lacks, and can choose the wrong order."], "structure": {"cell": {"a": 7.595, "c": 3.577}, "sites": [["Ni", "8h", 0.3248, 0.3248, 0], ["Ni", "8i", 0.3414, 0, 0], ["In", "2a", 0, 0, 0]], "relaxed_in": "r²SCAN", "starting_structure": "a calculated one from the Open Quantum Materials Database"}, "values": {"log_moment_slope_with_log_volume": 2.38, "hydrostatic_bulk_modulus_GPa": 185}, "ground_state": {"method": "r²SCAN", "program": "dft", "energy_above_hull_meV_per_atom": 69, "magnetic_order": "ferromagnetic"}, "notes_on_the_results": {"notes": ["With 2% less and more volume (steps of 0.02 in ln V), and the shape and atoms relaxed, in the same magnetic order, the pressure changes by +3.93 and −3.48 GPa, which is a bulk modulus of 185 GPa. Each 1% of volume changes a by 0.34% and c by 0.31%.", "The integral of the spin density's size, which is 0.63 μB per atom, changes by −4.22% when squeezed and by +5.31% when stretched, so d ln m/d ln V is 2.38. The net moment changes by −0.190 and +0.249 μB per formula unit."]}, "run_times": {"this_property": ["r²SCAN relaxation in a fixed cell, 7 runs (9 atoms, 1,029 k-points, spin-polarised): from 20 s (1 step) to 44 s (3 steps) on 16 vCPUs (Intel Xeon), summing to 3.2 min."]}}